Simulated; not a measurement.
{"formula": "C41H35FeNP2", "space_group": "P1", "property": "orbital make-up of the electronic states", "method": {"name": "r²SCAN+rVV10, with Löwdin's projections of the states", "program": "our DFT code", "known_error": "In our tests on 61 crystals, our DFT code and VASP agreed within 0.05 eV on a centre and 1 point on a share nine times in ten, but another choice of orbitals often changes a share by 10 to 60% of itself, and typically moves a centre by 0.1 eV, or by 0.3 for an early metal's d and 0.7 for a metal's p."}, "notes": ["Our DFT code projects the states on free atoms' orbitals, made orthogonal by Löwdin's method, and our own script averages over energy, so counts and shares are approximate.", "A shell's centre is the mean energy of the middle 80% of its filled states, over all its element's atoms, and its marks are the means around their 10% and 90% points. Its count includes its share of the bonds, so a formally empty shell has one too.", "Energies are from the valence-band top, and states are counted down to −12 eV. A shell may have gaps between its marks, so its centre is a mean and needn't be a level. Weight in a distant band can pull a mark far out, and the centre too.", "The shares of the highest filled and the lowest empty state are means over any states that are degenerate with them. Those within 0.3 eV can differ, since a flatter band nearby can outweigh that state.", "The rest of the states lies in shells that aren't named, such as most elements' outer s, or in no orbital, as between the atoms. Most metals' empty p shells aren't projected on, so their neighbours' counts and shares take in part of that weight.", "The remaining notes are on the crystal's structure and ground state.", "In a crystal of molecules, the gap in r²SCAN+rVV10 was typically 35 to 45% narrower than by G₀W₀ in our tests."], "caution": "Some of these results are doubtful; see the notes after them.", "values": {"filled_shells": {"N 2p": {"electrons_per_atom": 3.6, "centre_eV": -3.93, "lower_mark_eV": -5.0, "upper_mark_eV": -2.1}, "H 1s": {"electrons_per_atom": 0.7, "centre_eV": -6.87, "lower_mark_eV": -10.6, "upper_mark_eV": -4.1}, "Fe 3d": {"electrons_per_atom": 6.9, "centre_eV": -1.32, "lower_mark_eV": -4.2, "upper_mark_eV": -0.1}, "C 2p": {"electrons_per_atom": 2.9, "centre_eV": -5.57, "lower_mark_eV": -10.1, "upper_mark_eV": -2.2}, "P 3p": {"electrons_per_atom": 2.6, "centre_eV": -4.88, "lower_mark_eV": -9.1, "upper_mark_eV": -2.7}}, "shares_within_0.3_eV_of_the_valence_band_top_percent": {"Fe 3d": 51, "C 2p": 41, "H 1s": 2, "P 3p": 2, "N 2p": 1, "the rest": 3}, "shares_within_0.3_eV_of_the_conduction_band_bottom_percent": {"C 2p": 78, "Fe 3d": 9, "P 3p": 3, "H 1s": 1, "the rest": 9}, "shares_of_the_highest_filled_state_percent": {"Fe 3d": 51, "C 2p": 42, "P 3p": 2, "H 1s": 2, "N 2p": 1, "the rest": 3}, "shares_of_the_lowest_empty_state_percent": {"C 2p": 71, "Fe 3d": 19, "P 3p": 3, "H 1s": 1, "the rest": 7}}, "structure": {"cell": {"a": 9.251, "b": 10.229, "c": 10.223, "alpha": 112.95, "beta": 111.93, "gamma": 98.11}, "sites": [["N", "1a", -0.0035, -0.0112, -0.0002], ["H", "1a", 0.0134, 0.2767, 0.4537], ["H", "1a", 0.0314, 0.0189, 0.2734], ["H", "1a", 0.0307, 0.7912, 0.6829], ["H", "1a", 0.0726, 0.4192, 0.099], ["H", "1a", 0.105, 0.0715, 0.4807], ["H", "1a", 0.1323, 0.6991, 0.8889], ["H", "1a", 0.1625, 0.4662, 0.4408], ["H", "1a", 0.1879, 0.6681, 0.1302], ["H", "1a", 0.1973, 0.8902, 0.4483], ["H", "1a", 0.2164, 0.3049, 0.7507], ["H", "1a", 0.2109, 0.2892, 0.2545], ["H", "1a", 0.3308, 0.7167, 0.5074], ["H", "1a", 0.3437, 0.7327, 0.811], ["H", "1a", 0.3405, 0.1945, 0.0818], ["H", "1a", 0.3533, 0.3468, 0.5422], ["H", "1a", 0.3875, 0.9673, 0.8464], ["H", "1a", 0.4059, 0.91, 0.2888], ["H", "1a", 0.4707, 0.6185, 0.6402], ["H", "1a", 0.5046, 0.4643, 0.8689], ["H", "1a", 0.4938, 0.6597, 0.2189], ["H", "1a", 0.5022, 0.8431, 0.1078], ["H", "1a", 0.5337, 0.0666, 0.6106], ["H", "1a", 0.5955, 0.1392, 0.1825], ["H", "1a", 0.6169, 0.3061, 0.649], ["H", "1a", 0.6766, 0.1253, 0.9604], ["H", "1a", 0.679, 0.666, 0.4982], ["H", "1a", 0.7027, 0.9184, 0.7395], ["H", "1a", 0.736, 0.3766, 0.9738], ["H", "1a", 0.7529, 0.6096, 0.7642], ["H", "1a", 0.7204, 0.5617, 0.2393], ["H", "1a", 0.8327, 0.1478, 0.2736], ["H", "1a", 0.8543, 0.3877, 0.2991], ["H", "1a", 0.9084, 0.7152, 0.0571], ["H", "1a", 0.9055, 0.198, 0.8265], ["H", "1a", 0.9672, 0.4795, 0.6174], ["Fe", "1a", 0.7377, 0.9387, 0.4823], ["C", "1a", 0.0141, 0.9476, 0.8853], ["C", "1a", 0.0319, 0.9066, 0.743], ["C", "1a", 0.0506, 0.4316, 0.9933], ["C", "1a", 0.0852, 0.5887, 0.8751], ["C", "1a", 0.1022, 0.5417, 0.4114], ["C", "1a", 0.1156, 0.5719, 1.0108], ["C", "1a", 0.1146, 0.0304, 0.7254], ["C", "1a", 0.1207, 0.7808, 0.4153], ["C", "1a", 0.197, 0.6822, 0.4501], ["C", "1a", 0.2808, 0.123, 0.7876], ["C", "1a", 0.3167, 0.2643, 0.7941], ["C", "1a", 0.3288, 0.2734, 0.304], ["C", "1a", 0.4137, 0.0755, 0.8496], ["C", "1a", 0.4004, 0.2178, 0.2057], ["C", "1a", 0.4073, 0.3043, 0.4633], ["C", "1a", 0.4791, 0.3544, 0.862], ["C", "1a", 0.4682, 0.7305, 0.866], ["C", "1a", 0.4795, 0.8778, 0.3736], ["C", "1a", 0.5266, 0.7468, 0.338], ["C", "1a", 0.5387, 0.6656, 0.7695], ["C", "1a", 0.5479, 0.9619, 0.5445], ["C", "1a", 0.5759, 0.1652, 0.9151], ["C", "1a", 0.5466, 0.1882, 0.2643], ["C", "1a", 0.5563, 0.2796, 0.5238], ["C", "1a", 0.5566, 0.7913, 0.0323], ["C", "1a", 0.6097, 0.3055, 0.922], ["C", "1a", 0.6228, 0.7489, 0.4854], ["C", "1a", 0.6351, 0.8824, 0.6127], ["C", "1a", 0.6265, 0.2186, 0.4243], ["C", "1a", 0.6972, 0.6602, 0.8388], ["C", "1a", 0.7156, 0.7859, 0.1027], ["C", "1a", 0.7847, 0.7194, 0.0042], ["C", "1a", 0.8544, 0.5967, 0.2991], ["C", "1a", 0.9196, 0.1658, 0.3915], ["C", "1a", 0.9275, 0.3226, 0.7039], ["C", "1a", 0.9303, 0.4981, 0.3333], ["C", "1a", 0.9562, 0.3076, 0.8405], ["C", "1a", 0.9487, 0.7398, 0.3415], ["C", "1a", 0.9524, 0.9816, 0.6376], ["C", "1a", 0.9917, 0.4647, 0.7224], ["C", "1a", 0.9962, 0.0408, 0.3688], ["P", "1a", 0.8015, 0.1583, 0.503], ["P", "1a", 0.8412, 0.8723, 0.3214]], "relaxed_in": "r²SCAN+rVV10", "starting_structure": "a measured one from the Crystallography Open Database"}, "ground_state": {"method": "r²SCAN+rVV10", "program": "our DFT code", "energy_above_hull_meV_per_atom": 211, "magnetic_order": "none"}, "notes_on_the_results": {"notes": ["What a shell has below the lowest energy that is counted, as in the 2s bands of N, O and F, is left out, so its count can be short. That limit may run through a band here, so the marks and centres of H 1s and C 2p may depend on it.", "The remaining notes are on the crystal's structure and ground state.", "Its volume ends 7% smaller than in the measured structure from which it began. The calculation leaves out thermal and zero-point expansion."]}, "run_times": {"this_property": ["Our DFT code, r²SCAN+rVV10 single point with density of states (80 atoms, 3×3×3 k-mesh, 7×7×7 k-mesh for the density of states): 27 min on 16 vCPUs (Intel Xeon)."]}}